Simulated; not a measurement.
{"formula": "Hg2P3Cl", "space_group": "C2/c", "property": "dielectric response", "method": {"name": "r²SCAN perturbation theory, at 0 K", "program": "dft", "known_error": "In our tests against measurements, in r²SCAN, electronic permittivities of main-group and closed-shell compounds were typically 4% too high (65 crystals), and static ones under 20 were 4% off (85, mostly measured at room temperature)."}, "notes": ["In our tests on crystals that have gaps under 1.5 eV and no Pb or Bi, the electronic permittivity was up to 40% off.", "The indices and the reflectance, at normal incidence, hold well below the gap and above the vibrations, and the polarisability is by Clausius and Mossotti's relation. A single permittivity is a mean over directions, and the single index and the reflectance follow from the mean electronic permittivity. The principal indices are listed lowest first, and the birefringence is their spread.", "Tensors have x along a and y in the plane of a and b, and a Born tensor is that of the atom at its site's listed position, with a row for each direction of the field. An element's sites are numbered in the structure's order.", "The listed frequencies are harmonic, at Γ and transverse, with each degenerate set given once. Stability away from Γ wasn't calculated.", "The values leave out spin–orbit coupling.", "The remaining notes are on the crystal's structure and ground state.", "The gap in r²SCAN is typically 20 to 30% too narrow, by our tests."], "caution": "Some of these results are doubtful; see the notes after them.", "structure": {"cell": {"a": 7.902, "b": 8.888, "c": 7.697, "beta": 97.99}, "sites": [["Hg", "8f", 0.2238, 0.1352, 0.1673], ["P", "4e", 0, 0.306, 0.25], ["P", "8f", 0.117, 0.4426, 0.4736], ["Cl", "4e", 0, 0.8722, 0.25]], "relaxed_in": "r²SCAN", "starting_structure": "a calculated one from the Materials Project"}, "values": {"static_permittivity": 18.6, "electronic_permittivity": 9.89, "ionic_permittivity": 8.76, "refractive_index": 3.14, "principal_refractive_indices": [3.036, 3.117, 3.277], "birefringence": 0.241, "reflectance_below_the_gap": 0.268, "electronic_polarisability_Å3_per_formula_unit": 23.9, "static_permittivity_tensor": [[18.8, 0, 2.0], [0, 16.5, 0], [2.0, 0, 20.6]], "electronic_permittivity_tensor": [[9.93, 0, -0.76], [0, 9.71, 0], [-0.76, 0, 10.0]], "born_charges_e": [{"site": "Hg", "mean": 2.0, "tensor": [[2.13, -0.37, 0.01], [-0.33, 1.98, 0.05], [0.06, 0.1, 1.9]]}, {"site": "P1", "mean": -0.28, "tensor": [[-0.56, 0, 0.58], [0, -0.26, 0], [0.77, 0, -0.03]]}, {"site": "P2", "mean": -0.75, "tensor": [[-0.59, -0.33, -0.17], [-0.02, -0.62, 0.26], [-0.44, -0.17, -1.04]]}, {"site": "Cl", "mean": -2.23, "tensor": [[-2.54, 0, -0.27], [0, -2.46, 0], [0, 0, -1.69]]}], "infrared_active_frequencies_cm-1": [48, 49, 62, 72, 102, 113, 123, 150, 169, 259, 290, 303, 335, 427, 439], "permittivity_that_each_adds": [0.01, 0.34, 0.25, 3.57, 1.92, 1.98, 0.51, 0.04, 0.0, 0.01, 0.04, 0.03, 0.03, 0.0, 0.03], "other_optical_frequencies_cm-1": [34, 40, 49, 54, 72, 87, 90, 115, 124, 203, 314, 325, 331, 348, 421, 450, 454, 462], "highest_polar_longitudinal_frequency_cm-1": 441}, "ground_state": {"method": "r²SCAN", "program": "dft", "energy_above_hull_meV_per_atom": 0, "magnetic_order": "none"}, "notes_on_the_results": {"notes": ["The k-mesh may be coarse for the vibrations. It wasn't refined further, since a small error in their forces would change the static permittivity by under 4%.", "Of the 8.76 that the ions add to the mean permittivity, 3.57 comes from the vibration at 72 cm⁻¹ (kinetic energy 75% Cl and 16% Hg), 1.98 from that at 113 cm⁻¹ (78% Cl and 13% Hg) and 1.92 from that at 102 cm⁻¹ (60% Cl, 25% P and 15% Hg). The lowest vibration that adds 0.1 or more is at 49 cm⁻¹ (92% Hg), and adds 0.34. The polar vibrations' mean frequency, weighted by what each adds and taken over inverse squares, is 83 cm⁻¹.", "The lowest optical vibration's kinetic energy is 98% Hg, and the highest one's 100% P.", "The structure's symmetry forbids piezoelectricity."]}, "run_times": {"this_property": ["r²SCAN DFPT Γ-point phonons, permittivity and Born charges with their ground state (12 atoms, 60 k-points, further k-points of its own for the field's response): 69 s on 16 vCPUs (Intel Xeon)."]}}